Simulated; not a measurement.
{"material": "amorphous SiO₂/largely crystalline HfO₂ with an oxide layer of 75% Al and 25% Pb", "family": "dipole layers between amorphous silica and largely crystalline hafnia", "design": {"dopant": "Pb", "codopant": "Al", "share": 75}, "added_cations_1e14_per_cm2": {"Al": 5.44, "Pb": 1.81}, "method": "Learned potentials made this structure. NEP89 quenched the two films, and PET-MAD relaxed them, and then, with every mass set to 25 u, melted the middle of the stack at 5000 K, held it at 3200 K for 4.5 ps, cooled it to 1400 K in 9 ps and then to 100 K, and relaxed it. r²SCAN at 500 eV (PAW, Γ point, dipole correction) then relaxed it for up to 12 steps, towards 0.12 eV/Å. Atoms tagged 0 stayed where the potentials put them, and those tagged 2 moved as one body. The undoped stacks' and crystalline oxides' values were calculated beforehand in the DFT code, with the same PAW files. A threshold shift is the vacuum step of a blank, which is the same stack with a layer of HfO₂, less this stack's.", "check_against_measurements": "This method missed its check: for six elements, differences between mean shifts were 0.32 V off, where 0.25 was allowed and predicting no change gives 0.44. That supports a large change's direction, and not its size. The other quantities are unchecked. Measured with Al alone, in other stacks: +40 mV for each 10¹⁴/cm² (Suarez-Segovia et al., IEEE Electron Device Letters), and +0.12 V for 0.56 nm of its oxide (Zheng et al., IEEE Transactions on Electron Devices, 2022). No measured shift was compared for Pb.", "limits": "There is no silicon channel, gate metal or fixed charge, and the layer was put at the interface by hand. The potentials have no explicit long-range electrostatics. PET-MAD's energies favour large dipoles more than r²SCAN's do, so it probably exaggerates differences between layers. The slab's free faces can set its gap. The melt's height is fixed by an assumed volume for each oxide, which the added thickness mostly repeats.", "note": "This is one small glass. Its step scatters from glass to glass by 0.6 to 1.2 V, depending on the layer, so only the mean of many is a prediction. A state's shares are as the DFT code divides it among the atoms, and another division would give other shares.", "zero_of_the_shifts": "The blank only adds HfO₂ to HfO₂, which should shift nothing, yet its vacuum step lies 0.26 ± 0.05 V from that of the stack with no layer, for an unknown cause. So the zero of these shifts is unsure by about that much, and those from the blank were mostly more negative than the measured ones. This layer's mean shift is negative from the blank and positive from the stack with no layer, so the calculation doesn't show which way it moves a threshold.", "threshold_shift_of_all_cells_V": {"mean": -0.208, "standard_error": 0.081, "cells": 128, "mean_from_the_stack_with_no_layer": 0.057}, "r2SCAN": {"vacuum_step_hafnia_less_silica_eV": 1.074, "slab_gap_eV": 3.276, "highest_filled_state_shares": {"Si": 0.0, "O": 0.95, "Hf": 0.05, "Al": 0.0, "Pb": 0.0}, "lowest_empty_state_shares": {"Si": 0.28, "O": 0.7, "Hf": 0.0, "Al": 0.01, "Pb": 0.0}, "threshold_shift_V": -2.035, "largest_force_left_eV_per_angstrom": 0.045, "dopants": {"Al": {"effective_coordination_number": 3.8, "oxygen_bond_angstrom": 1.749, "share_of_its_oxygens_on_Si": 0.64, "share_of_its_oxygens_on_Hf": 0.5}, "Pb": {"effective_coordination_number": 3.33, "oxygen_bond_angstrom": 2.34, "share_of_its_oxygens_on_Si": 0.14, "share_of_its_oxygens_on_Hf": 1.0}}, "Si_O_Si_bridges": 38, "oxygens_on_one_Si": 19, "O_O_bonds": 0}, "structure_from_the_learned_potentials": {"cell_angstrom": [10.5, 10.5, 29.0], "elements": "Si O Si O O Si Si O Si O O O O Si O Si O O O O Si O Si O O Si Si Si O O O O Si O O Si O O O Si O O O Si O Si O O O O O O O Si Si O O O O O O O Si Si Si O Si O O Si O O Hf Hf Hf Hf Hf O O O Hf Hf O Hf Hf O O O O O O Hf O O O O O O Hf Hf O Hf O O O O O O Hf O O O Hf O Hf O Hf Hf O O O O O Hf O Hf O O O O O Hf Hf O Hf Hf O O O O O O O O O O Al O O Pb Al O Pb O Al Al Al O O O Al O O", "tags": "1111001010010000000001011110000101010010101000101011001100011111111100112221222221112211211212121111121211121212221211212212121212211221211121221111111111111111111", "positions_angstrom": [[6.9, 4.569, 9.145], [5.092, 2.74, 12.075], [7.623, 3.604, 14.091], [1.564, 10.4, 12.815], [0.617, 8.298, 5.827], [5.634, 7.336, 8.507], [4.419, 3.329, 10.754], [6.863, 6.361, 8.957], [0.498, 0.022, 11.66], [8.092, 10.269, 7.903], [0.619, 5.64, 5.963], [4.949, 7.846, 9.84], [3.835, 1.949, 5.337], [0.667, 4.243, 6.793], [4.625, 6.351, 7.681], [8.202, 0.136, 6.309], [4.425, 3.103, 7.578], [7.179, 9.641, 5.497], [0.771, 4.534, 8.391], [8.822, 2.155, 8.537], [4.677, 1.736, 8.416], [5.596, 4.029, 9.789], [8.435, 2.931, 7.17], [2.826, 9.322, 9.611], [7.967, 7.304, 11.247], [2.745, 4.395, 14.901], [5.505, 9.92, 12.946], [1.352, 7.004, 6.423], [7.817, 1.752, 6.186], [5.42, 7.312, 5.335], [9.778, 3.491, 6.47], [0.52, 9.015, 10.708], [3.579, 0.453, 5.98], [6.991, 0.016, 12.659], [2.006, 3.444, 6.36], [3.827, 8.618, 10.713], [9.753, 10.49, 5.828], [1.272, 7.04, 8.056], [2.896, 7.522, 11.57], [5.799, 8.831, 5.902], [4.592, 9.715, 11.582], [2.869, 7.014, 5.874], [8.669, 3.97, 15.289], [7.788, 0.97, 8.952], [6.238, 1.427, 8.74], [0.658, 9.84, 6.325], [8.112, 4.765, 10.207], [2.009, 0.063, 5.77], [9.472, 6.62, 8.986], [0.725, 9.852, 7.934], [7.984, 0.895, 10.528], [9.61, 0.407, 12.34], [3.978, 0.544, 7.558], [3.627, 3.347, 6.182], [9.856, 7.715, 14.293], [0.972, 0.754, 10.254], [5.976, 8.555, 7.494], [4.214, 4.76, 5.584], [7.401, 4.099, 7.693], [10.446, 6.725, 15.474], [10.474, 9.124, 14.893], [3.939, 2.054, 9.824], [8.288, 6.382, 10.03], [0.512, 6.006, 9.049], [8.113, 1.027, 12.148], [3.335, 4.461, 11.037], [1.321, 9.874, 9.433], [0.117, 7.427, 12.92], [4.566, 9.791, 5.419], [4.319, 6.324, 6.079], [8.064, 2.427, 12.975], [0.916, 6.086, 10.568], [6.911, 4.347, 22.133], [9.499, 2.594, 23.232], [4.248, 9.596, 23.224], [9.938, 5.002, 16.5], [9.501, 9.594, 23.229], [8.352, 0.848, 23.657], [5.502, 6.095, 21.648], [2.781, 6.096, 21.844], [1.665, 4.347, 22.135], [5.558, 5.893, 19.369], [1.152, 6.035, 17.685], [0.436, 2.431, 19.374], [9.498, 6.093, 23.231], [5.542, 4.35, 23.608], [10.148, 3.217, 17.513], [0.965, 4.346, 19.96], [0.292, 7.849, 23.598], [6.616, 2.293, 17.616], [4.452, 1.056, 19.631], [1.665, 7.847, 22.128], [6.938, 0.843, 20.041], [8.351, 4.347, 23.659], [9.8, 8.605, 17.64], [0.292, 4.342, 23.605], [9.154, 5.852, 18.133], [1.517, 9.652, 18.037], [1.138, 8.316, 16.541], [4.976, 3.059, 16.622], [1.572, 0.814, 20.013], [6.914, 7.842, 22.129], [4.24, 9.383, 18.28], [2.778, 2.599, 21.848], [4.767, 3.865, 18.452], [2.753, 5.419, 13.679], [6.537, 6.439, 17.771], [0.254, 2.589, 21.65], [5.906, 2.553, 19.522], [8.033, 6.093, 21.838], [3.728, 6.261, 18.954], [5.499, 2.605, 21.648], [6.915, 0.847, 22.13], [2.778, 9.598, 21.836], [0.078, 9.477, 19.463], [5.541, 0.848, 23.596], [5.742, 9.76, 19.497], [3.02, 0.544, 18.347], [8.352, 7.84, 23.657], [2.357, 9.681, 15.547], [8.027, 2.599, 21.843], [3.102, 7.851, 23.655], [1.835, 2.189, 17.875], [4.249, 2.598, 23.234], [1.342, 7.834, 20.0], [1.662, 0.847, 22.13], [2.92, 7.396, 16.422], [3.101, 0.845, 23.655], [8.28, 7.605, 14.244], [0.25, 9.598, 21.644], [5.542, 7.847, 23.6], [8.018, 7.686, 18.347], [6.879, 6.872, 12.929], [3.101, 4.35, 23.665], [4.25, 6.097, 23.234], [0.205, 6.236, 19.539], [5.501, 9.593, 21.641], [9.656, 0.838, 19.042], [4.094, 1.382, 16.825], [6.755, 4.329, 20.059], [0.257, 6.092, 21.651], [0.515, 1.325, 15.291], [0.292, 0.842, 23.604], [8.024, 9.594, 21.847], [5.724, 8.471, 13.586], [3.585, 4.789, 16.286], [2.932, 6.007, 17.465], [7.328, 4.988, 13.355], [1.241, 4.055, 15.519], [8.331, 0.804, 17.132], [1.17, 10.447, 14.535], [9.264, 7.816, 19.941], [4.509, 8.978, 15.974], [6.507, 7.812, 19.959], [3.565, 5.782, 12.163], [4.863, 2.245, 13.692], [0.912, 2.513, 16.409], [7.122, 9.496, 18.004], [6.194, 2.967, 14.751], [4.778, 0.513, 13.875], [1.079, 7.48, 11.555], [5.205, 6.21, 12.206], [3.566, 3.008, 14.607]]}, "structure_after_r2SCAN": {"cell_angstrom": [10.5, 10.5, 29.0], "elements": "Si O Si O O Si Si O Si O O O O Si O Si O O O O Si O Si O O Si Si Si O O O O Si O O Si O O O Si O O O Si O Si O O O O O O O Si Si O O O O O O O Si Si Si O Si O O Si O O Hf Hf Hf Hf Hf O O O Hf Hf O Hf Hf O O O O O O Hf O O O O O O Hf Hf O Hf O O O O O O Hf O O O Hf O Hf O Hf Hf O O O O O Hf O Hf O O O O O Hf Hf O Hf Hf O O O O O O O O O O Al O O Pb Al O Pb O Al Al Al O O O Al O O", "tags": "1111001010010000000001011110000101010010101000101011001100011111111100112221222221112211211212121111121211121212221211212212121212211221211121221111111111111111111", "positions_angstrom": [[6.895, 4.561, 9.152], [5.225, 2.626, 12.046], [7.781, 3.46, 14.096], [1.639, 10.134, 12.785], [0.617, 8.298, 5.827], [5.634, 7.336, 8.507], [4.471, 3.262, 10.796], [6.863, 6.361, 8.957], [0.556, -0.121, 11.673], [8.092, 10.269, 7.903], [0.619, 5.64, 5.963], [4.976, 7.824, 9.847], [3.835, 1.949, 5.337], [0.667, 4.243, 6.793], [4.625, 6.351, 7.681], [8.202, 0.136, 6.309], [4.425, 3.103, 7.578], [7.179, 9.641, 5.497], [0.771, 4.534, 8.391], [8.822, 2.155, 8.537], [4.677, 1.736, 8.416], [5.596, 4.004, 9.782], [8.435, 2.931, 7.17], [2.844, 9.241, 9.617], [8.033, 7.264, 11.263], [2.974, 4.185, 14.958], [5.597, 9.792, 12.933], [1.352, 7.004, 6.423], [7.817, 1.752, 6.186], [5.42, 7.312, 5.335], [9.778, 3.491, 6.47], [0.543, 8.894, 10.679], [3.579, 0.453, 5.98], [7.08, -0.138, 12.586], [2.006, 3.444, 6.36], [3.848, 8.555, 10.743], [9.753, 10.49, 5.828], [1.272, 7.04, 8.056], [2.962, 7.429, 11.598], [5.799, 8.831, 5.902], [4.621, 9.648, 11.599], [2.869, 7.014, 5.874], [8.876, 3.765, 15.247], [7.788, 0.97, 8.952], [6.238, 1.427, 8.74], [0.658, 9.84, 6.325], [8.118, 4.752, 10.193], [2.009, 0.063, 5.77], [9.477, 6.596, 8.962], [0.725, 9.852, 7.934], [8.04, 0.837, 10.504], [9.668, 0.257, 12.325], [3.978, 0.544, 7.558], [3.627, 3.347, 6.182], [9.97, 7.511, 14.349], [1.013, 0.654, 10.285], [5.976, 8.555, 7.494], [4.214, 4.76, 5.584], [7.401, 4.099, 7.693], [10.559, 6.469, 15.475], [10.621, 8.9, 14.939], [3.951, 2.027, 9.828], [8.308, 6.364, 10.024], [0.518, 5.999, 9.048], [8.189, 0.907, 12.13], [3.382, 4.37, 11.134], [1.339, 9.793, 9.436], [0.194, 7.253, 12.941], [4.566, 9.791, 5.419], [4.319, 6.324, 6.079], [8.177, 2.304, 12.938], [0.94, 6.04, 10.553], [7.218, 3.962, 22.132], [9.806, 2.209, 23.23], [4.556, 9.211, 23.223], [10.178, 4.702, 16.522], [9.808, 9.209, 23.228], [8.659, 0.462, 23.656], [5.809, 5.71, 21.647], [3.088, 5.711, 21.843], [1.972, 3.962, 22.134], [5.845, 5.508, 19.38], [1.404, 5.719, 17.67], [0.697, 2.082, 19.38], [9.805, 5.708, 23.23], [5.85, 3.965, 23.607], [10.384, 2.902, 17.504], [1.249, 3.981, 19.937], [0.599, 7.464, 23.596], [6.87, 1.928, 17.587], [4.736, 0.696, 19.638], [1.972, 7.462, 22.126], [7.224, 0.46, 20.023], [8.658, 3.962, 23.658], [10.055, 8.29, 17.662], [0.599, 3.957, 23.604], [9.423, 5.52, 18.162], [1.793, 9.318, 18.021], [1.36, 8.014, 16.543], [5.234, 2.728, 16.667], [1.856, 0.466, 20.004], [7.221, 7.457, 22.128], [4.496, 9.056, 18.266], [3.085, 2.214, 21.846], [5.03, 3.498, 18.495], [2.986, 5.292, 13.796], [6.818, 6.062, 17.775], [0.561, 2.204, 21.648], [6.207, 2.179, 19.534], [8.34, 5.708, 21.836], [4.028, 5.935, 18.966], [5.806, 2.22, 21.647], [7.222, 0.462, 22.128], [3.085, 9.212, 21.835], [0.366, 9.124, 19.482], [5.848, 0.463, 23.595], [6.006, 9.393, 19.503], [3.285, 0.225, 18.373], [8.659, 7.455, 23.656], [2.557, 9.336, 15.462], [8.334, 2.214, 21.842], [3.409, 7.466, 23.653], [2.075, 1.848, 17.865], [4.556, 2.213, 23.233], [1.633, 7.467, 19.979], [1.97, 0.462, 22.129], [3.158, 7.102, 16.445], [3.408, 0.46, 23.654], [8.386, 7.472, 14.269], [0.558, 9.213, 21.643], [5.849, 7.462, 23.599], [8.281, 7.332, 18.378], [6.999, 6.736, 12.957], [3.408, 3.965, 23.664], [4.557, 5.712, 23.232], [0.484, 5.882, 19.556], [5.808, 9.208, 21.64], [9.929, 0.481, 19.049], [4.315, 1.068, 16.81], [7.071, 3.943, 20.05], [0.564, 5.707, 21.649], [0.784, 1.092, 15.25], [0.599, 0.457, 23.602], [8.332, 9.209, 21.846], [5.821, 8.33, 13.533], [3.847, 4.506, 16.331], [3.191, 5.724, 17.503], [7.462, 4.849, 13.363], [1.474, 3.813, 15.553], [8.62, 0.411, 17.14], [1.354, 10.167, 14.538], [9.55, 7.478, 19.961], [4.719, 8.691, 15.998], [6.796, 7.438, 19.952], [3.696, 5.685, 12.25], [5.034, 2.111, 13.676], [1.168, 2.239, 16.413], [7.371, 9.132, 17.996], [6.365, 2.811, 14.737], [4.931, 0.391, 13.878], [1.147, 7.389, 11.585], [5.338, 6.092, 12.15], [3.713, 2.798, 14.559]]}, "run_times": ["melt and quench of 2 cells with the learned potential PET-MAD, 64 runs (163 atoms): 2,264 to 5,360 s each on 4 vCPUs (AMD EPYC, Intel Xeon).", "r²SCAN relaxation, 128 runs (163 atoms): 98 to 851 s each on 16 vCPUs (AMD EPYC, Intel Xeon).", "HSE06 single point, 4 runs (163 atoms): 408 to 839 s each on 16 vCPUs (AMD EPYC, Intel Xeon)."]}